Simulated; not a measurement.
{"formula": "NaTl2InBr4", "space_group": "P2/m", "property": "orbital make-up of the electronic states", "method": {"name": "r²SCAN+rVV10, with Löwdin's projections of the states", "program": "our DFT code", "known_error": "In our tests on 61 crystals, our DFT code and VASP agreed within 0.05 eV on a centre and 1 point on a share nine times in ten, but another choice of orbitals often changes a share by 10 to 60% of itself, and typically moves a centre by 0.1 eV, or by 0.3 for an early metal's d and 0.7 for a metal's p."}, "notes": ["Our DFT code projects the states on free atoms' orbitals, made orthogonal by Löwdin's method, and our own script averages over energy, so counts and shares are approximate.", "A shell's centre is the mean energy of the middle 80% of its filled states, over all its element's atoms, and its marks are the means around their 10% and 90% points. Its count includes its share of the bonds, so a formally empty shell has one too.", "Energies are from the valence-band top, and states are counted down to −17 eV. A shell may have gaps between its marks, so its centre is a mean and needn't be a level. Weight in a distant band can pull a mark far out, and the centre too.", "The shares of the highest filled and the lowest empty state are means over any states that are degenerate with them. Those within 0.3 eV can differ, since a flatter band nearby can outweigh that state.", "The rest of the states lies in shells that aren't named, such as most elements' outer s, or in no orbital, as between the atoms. Most metals' empty p shells aren't projected on, so their neighbours' counts and shares take in part of that weight.", "These states are calculated without spin–orbit coupling, which would split Br 4p, In 5p and Tl 6p.", "The remaining notes are on the crystal's structure and ground state.", "Without spin–orbit coupling, the gap in r²SCAN+rVV10 of a halide of Tl or Pb is typically about 10% too narrow.", "With spin–orbit coupling a gap in r²SCAN+rVV10 is usually too narrow, so it needn't be nearer the real one than the gap without."], "structure": {"cell": {"a": 7.893, "b": 4.485, "c": 7.942, "beta": 108.67}, "sites": [["Na", "1a", 0, 0, 0], ["Tl", "1e", 0.5, 0.5, 0], ["Tl", "1g", 0.5, 0, 0.5], ["In", "1f", 0, 0.5, 0.5], ["Br", "2m", 0.2343, 0, 0.7617], ["Br", "2n", 0.2263, 0.5, 0.2282]], "relaxed_in": "r²SCAN+rVV10", "starting_structure": "a calculated one from the Alexandria database"}, "values": {"filled_shells": {"Tl 6s": {"electrons_per_atom": 1.9, "centre_eV": -4.98, "lower_mark_eV": -6.1, "upper_mark_eV": -1.9}, "Tl 6p": {"electrons_per_atom": 0.8, "centre_eV": null, "lower_mark_eV": null, "upper_mark_eV": -2.3}, "In 5s": {"electrons_per_atom": 1.9, "centre_eV": -2.93, "lower_mark_eV": -5.3, "upper_mark_eV": -0.6}, "In 5p": {"electrons_per_atom": 0.9, "centre_eV": null, "lower_mark_eV": null, "upper_mark_eV": -2.4}, "Br 4p": {"electrons_per_atom": 5.4, "centre_eV": -3.12, "lower_mark_eV": -4.7, "upper_mark_eV": -1.9}}, "shares_within_0.3_eV_of_the_valence_band_top_percent": {"Br 4p": 48, "In 5s": 34, "Tl 6s": 13, "Tl 6p": 2, "In 5p": 1, "the rest": 1}, "shares_within_0.3_eV_of_the_conduction_band_bottom_percent": {"Tl 6p": 54, "In 5p": 25, "Br 4p": 7, "the rest": 13}, "shares_of_the_highest_filled_state_percent": {"Br 4p": 51, "In 5s": 33, "Tl 6s": 15, "the rest": 1}, "shares_of_the_lowest_empty_state_percent": {"Tl 6p": 49, "In 5p": 35, "Br 4p": 2, "the rest": 15}}, "ground_state": {"method": "r²SCAN+rVV10", "program": "our DFT code", "energy_above_hull_meV_per_atom": 53, "magnetic_order": "none"}, "notes_on_the_results": {"notes": ["Part of Tl 6p lies far down, among the s bands, which pull its lower mark down to −15.4 eV, and can pull its centre too, which comes out at −5.22 eV, so neither is given as a value.", "Part of In 5p lies far down, among the s bands, which pull its lower mark down to −15.4 eV, and can pull its centre too, which comes out at −5.21 eV, so neither is given as a value."]}, "run_times": {"this_property": ["Our DFT code, r²SCAN+rVV10 single point with density of states (8 atoms, 96 k-points, 832-point k-mesh for the density of states): 35 s on 16 vCPUs (Intel Xeon)."]}}